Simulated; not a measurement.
{"formula": "LiMgRhO4", "space_group": "Imma", "property": "orbital make-up of the electronic states", "method": {"name": "r²SCAN, with Löwdin's projections of the states", "program": "our DFT code", "known_error": "In our tests on 61 crystals, our DFT code and VASP agreed within 0.05 eV on a centre and 1 point on a share nine times in ten, but another choice of orbitals often changes a share by 10 to 60% of itself, and typically moves a centre by 0.1 eV, or by 0.3 for an early metal's d and 0.7 for a metal's p."}, "notes": ["Our DFT code projects the states on free atoms' orbitals, made orthogonal by Löwdin's method, and our own script averages over energy, so counts and shares are approximate.", "A shell's centre is the mean energy of the middle 80% of its filled states, over all its element's atoms, and its marks are the means around their 10% and 90% points. Its count includes its share of the bonds, so a formally empty shell has one too.", "What a shell has below the lowest energy that is counted, as in the 2s bands of N, O and F, is left out, so its count can be short.", "Energies are from the valence-band top, and states are counted down to −12 eV. A shell may have gaps between its marks, so its centre is a mean and needn't be a level. Weight in a distant band can pull a mark far out, and the centre too.", "The shares of the highest filled and the lowest empty state are means over any states that are degenerate with them. Those within 0.3 eV can differ, since a flatter band nearby can outweigh that state.", "The rest of the states lies in shells that aren't named, such as most elements' outer s, or in no orbital, as between the atoms. Most metals' empty p shells aren't projected on, so their neighbours' counts and shares take in part of that weight.", "The remaining notes are on the crystal's structure and ground state.", "r²SCAN can choose the wrong magnetic order, or give one to a crystal that really has none."], "caution": "The crystal's structure or ground state is in some doubt; see the notes after the results.", "structure": {"cell": {"a": 6.009, "b": 6.039, "c": 8.3}, "sites": [["Li", "4e", 0, 0.25, 0.6361], ["Mg", "4c", 0.25, 0.25, 0.25], ["Rh", "4a", 0, 0, 0], ["O", "8h", 0, 0.0183, 0.2275], ["O", "8i", 0.2195, 0.25, 0.0014]], "relaxed_in": "r²SCAN", "starting_structure": "a calculated one from the Alexandria database"}, "values": {"filled_shells": {"Rh 4d": {"electrons_per_atom": 6.7, "centre_eV": -3.98, "lower_mark_eV": -6.1, "upper_mark_eV": -0.6}, "O 2p": {"electrons_per_atom": 5.0, "centre_eV": -2.83, "lower_mark_eV": -5.6, "upper_mark_eV": -0.9}}, "shares_within_0.3_eV_of_the_valence_band_top_percent": {"Rh 4d": 49, "O 2p": 49, "the rest": 2}, "shares_within_0.3_eV_of_the_conduction_band_bottom_percent": {"Rh 4d": 50, "O 2p": 46, "the rest": 3}, "shares_of_the_highest_filled_state_percent": {"O 2p": 51, "Rh 4d": 47, "the rest": 2}, "shares_of_the_lowest_empty_state_percent": {"O 2p": 50, "Rh 4d": 48, "the rest": 2}}, "ground_state": {"method": "r²SCAN", "program": "our DFT code", "energy_above_hull_meV_per_atom": 47, "magnetic_order": "antiferromagnetic"}, "notes_on_the_results": {"notes": ["The remaining notes are on the crystal's structure and ground state.", "Without a U, the gap in r²SCAN of a compound with moments on an open d shell can be several times too narrow.", "The ground state leaves out spin–orbit coupling, which is strong on Rh, and can change or remove the moments, and with them the order and any gap."]}, "run_times": {"this_property": ["Our DFT code, r²SCAN single point with density of states (28 atoms, 100 k-points, 567-point k-mesh for the density of states, spin-polarised): 2.0 min on 16 vCPUs (Intel Xeon)."]}}